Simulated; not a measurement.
{"formula": "Bi4O4Se3", "space_group": "Amm2", "property": "refractive index and optical absorption", "method": {"name": "r²SCAN by independent particles, moved to HSE06's gap, without excitons, local fields, phonons or spin–orbit coupling", "program": "dft", "known_error": "In our test on PbTe, whose gap spin–orbit coupling nearly closes, this method falsely made it a solar cell of 28% efficiency."}, "notes": ["Local fields, which are strong in a molecule or a molecular ion, would lower the index most along its bonds, and can halve the birefringence. If p, d or f levels of Bi form a band edge, spin–orbit coupling mixes them, which can brighten a weak or forbidden transition, though not one that parity forbids, and can shrink the spread between polarisations.", "The onsets share the error of HSE06's gap. In our tests on 56 compounds of Tl, Pb or Bi, HSE06 without spin–orbit coupling missed the measured gap by 0.5 eV on average, and was usually too wide.", "Coordinates of k are in the reciprocal axes of the conventional cell.", "The remaining notes are on the crystal's structure and ground state.", "The ground state's two gaps alone don't show whether spin–orbit coupling has inverted the bands.", "Without spin–orbit coupling, the gap in r²SCAN of a compound of Pb, Bi or Po can be far wider than the real one, as it is in PbTe and Bi₂Te₃.", "With spin–orbit coupling a gap in r²SCAN is usually too narrow, unless the bands are inverted, so it needn't be nearer the real one than the gap without."], "caution": "Some of these results are doubtful; see the notes after them.", "structure": {"cell": {"a": 8.379, "b": 3.923, "c": 13.283}, "sites": [["Bi", "2a", 0, 0, 0], ["Bi", "2b", 0.5, 0, 0.0165], ["Bi", "4c", 0.2324, 0, 0.6879], ["O", "2a", 0, 0, 0.5824], ["O", "2b", 0.5, 0, 0.612], ["O", "4c", 0.2402, 0, 0.0848], ["Se", "2a", 0, 0, 0.2968], ["Se", "4c", 0.3542, 0, 0.3516]], "relaxed_in": "r²SCAN", "starting_structure": "a calculated one, made by putting other elements into a structure from the Materials Project or the Crystallography Open Database and relaxing it with the learned potential PET-OMat"}, "values": {"refractive_index_at_long_wavelengths": 3.24, "electronic_permittivity": 10.5, "refractive_index_at_589_nm": 3.98, "refractive_index_at_589_nm_by_polarisation": {"along a": 4.74, "along b": 3.77, "along c": 3.3}, "birefringence_at_long_wavelengths": 0.665, "birefringence_at_589_nm": 1.447, "abbe_number": null, "onset_of_direct_absorption_at_1_per_μm_eV": 2.14, "onset_above_band_gap_eV": 0.91, "onset_of_direct_absorption_at_10_per_μm_eV": 2.41, "direct_absorption_at_589_nm_per_μm": 0.48, "efficiency_of_an_ideal_solar_cell_0.5_μm_thick_by_direct_absorption_percent": 11.3}, "ground_state": {"method": "r²SCAN", "program": "dft", "energy_above_hull_meV_per_atom": 49, "magnetic_order": "none"}, "notes_on_the_results": {"notes": ["Spin–orbit coupling takes much of HSE06's least direct gap, so this spectrum, which lacks it, may be far from the real one.", "Every transition is moved up by 0.36 eV, which makes the least direct gap 1.59 eV, as in HSE06. The band gap in HSE06 is 1.23 eV, and without phonons nothing is absorbed between the two.", "The transition across r²SCAN's least direct gap, at a point near k = (0.28, 0, 0), is weak: its Kane energy 2|p|²/m is 0.02 eV, as a mean over polarisations (0.00 along a, 0.06 along b and 0.00 along c). The first transition at that point whose mean Kane energy is 1 eV or more lies 1.24 eV higher.", "Direct absorption that is under 1 per μm, but can still matter in a thick piece, begins at the least direct gap of 1.59 eV.", "Some polarisation reaches 1 per μm at 2.12 eV, and at 2.34 eV all of them do, a spread of 0.22 eV. By axis, it is first reached at 2.12 eV along a, 2.13 eV along b and 2.34 eV along c.", "Up to 9 eV, the mean ε₂, smoothed, has peaks of 14 at 2.9 eV, 15 at 3.8 eV and 15 at 4.8 eV.", "Light of 589 nm lies above the direct gap, so the index there is the real part of a complex one, which we haven't tested and which can change fast with the wavelength. The mean index rises by 0.8892 from 656 to 486 nm, for an Abbe number of 3.4, which doesn't count, since the crystal absorbs at or near those wavelengths.", "Sunlight (AM1.5G) offers 38.4 mA/cm² above the band gap of 1.23 eV, of which a film 500 nm thick on a mirror, with no reflection at its front, absorbs 13.5 by direct transitions. With only the radiative loss of a perfect absorber with that gap, a film's efficiency would be 11.3%. With so indirect a gap a real film also absorbs with a phonon's help, as silicon does, and could be far more efficient.", "Spin–orbit coupling, which is left out, narrows the least direct gap by 0.77 eV, and may move the onsets by as much. The absorption at 589 nm could then be much stronger. A solar cell's efficiency could be far from this one."]}, "run_times": {"this_property": ["HSE06 single point with band energies (11 atoms, 80 k-points, bands at 5 k-points): 4.2 min on 16 vCPUs (Intel Xeon).", "r²SCAN single point with independent-particle optics, 2 runs (11 atoms, 144 k-points): 26 s (1 k-point for the optics, 16 empty bands) and 5.4 min (43 empty bands) on 4 vCPUs (AMD EPYC).", "Together these used 91 vCPU-minutes."]}}